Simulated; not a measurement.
{"material": "Ba₀.₅Sr₀.₅TiO₃/PbZr₀.₂₅Hf₀.₇₅O₃ on PrScO₃(001)", "family": "junctions of perovskite oxides", "design": {"substrate": "PrScO3", "face": "001", "first": "Ba0.5Sr0.5TiO3", "second": "PbZr0.25Hf0.75O3"}, "junction": "Ba₀.₅Sr₀.₅TiO₃/PbZr₀.₂₅Hf₀.₇₅O₃ on PrScO₃(001)", "structure": "perovskite", "substrate": "PrScO₃", "face": "(001)", "method": {"program": "dft", "version": "0.2.0 for most permittivities and relaxations of superlattices", "settings": "PAW at 520 eV. Each layer is relaxed in r²SCAN as a strained bulk crystal. Its band edges are those of a dielectric-dependent hybrid, which is PBE0 with its share of exact exchange set once to the inverse of the layer's electronic permittivity in r²SCAN. r²SCAN adds the shifts from a finer k-mesh and from spin–orbit coupling. The potentials at the atoms of an r²SCAN superlattice line up the two layers, whose middles are held while the interfaces relax, and the barriers are the mean of its two interfaces'."}, "check_against_measurements": {"summary": "The barrier for holes was compared with five measured junctions (Schafranek et al., 2011; Treske et al., 2015; Baniecki et al., 2017; Kim et al., 2019; Hoffmann et al., 2026), which are too few for a verdict. Two of the five are photoemission values that their authors think 0.3 and 0.4 eV too small, and two more junctions were left out since laboratories disagree. Its mean error was 0.58 eV in a value, more than the measured values' mean size of 0.34 eV, and 0.43 eV in a change between two junctions, which beats predicting no change (0.73 eV) only through one of the five. Two barriers calculated as 1.1 eV were measured as 0.16 and 0.30 eV, and one calculated as −0.54 eV as 0.15 eV. HSE06, which hadn't been chosen beforehand, did better on the same five, with 0.37 eV in a value and 0.16 eV in a change. The barrier for electrons did worse than predicting no change, with a mean error of 1.2 eV on six junctions, whose values were derived from valence offsets and gaps, or from tunnelling fits that their authors call underestimates (Kim et al., 2017 and 2019; Cho et al., 2021). Alloys and the gaps are unchecked.", "properties": {"barrier for holes": {"bar": "missed, with too few cases, an error in a change of 0.43 eV, against a bar of 0.35 and 0.73 for predicting no change, and an error in a value of 0.58 eV, against a bar of 0.17", "least_change_taken_as_resolved": "0.75 eV"}}, "failed": {"barrier for electrons": "an error in a change of 0.83 eV, against a bar of 0.13 and 0.27 for predicting no change"}}, "warnings": "An alloy is one small ordered cell, the interfaces are undoped, and the atoms don't vibrate. Whether a layer could be grown, or would relax its strain, separate or take another structure, is untested. Each bulk layer keeps a centre of inversion, so a ferroelectric is calculated unpolarised. The superlattice's free planes can polarise. In five junctions with a titanate, barring their moves in the plane changed the r²SCAN line-up by up to 0.05 eV. Relaxed in the DFT code's r²SCAN, eleven alloys' lattice constants lay from 0.1% below to 0.8% above the interpolated ones, so an alloy's strains can be out by that much. Two B cations in equal amounts are in rock-salt order, whose gap may be far from a random alloy's. The layers share an AO plane at one interface and a BO₂ plane at the other, and the barriers are the mean of the two. Those planes leave no charge even where the cations' valences differ, so any electron gas is left out.", "definitions": "The barrier for electrons is the second layer's conduction edge less the first's, and that for holes is the first's valence edge less the second's. Of the four methods, the last is the result, and the only one that the check against measurements speaks of. The substrate only sets the lattice in the plane. Strain is positive under tension, against a lattice that in an alloy is interpolated linearly between calculated ones.", "barriers_from_the_first_layer_into_the_second_eV": {"r²SCAN": {"electrons": 0.71, "holes": -0.219}, "HSE06": {"electrons": 0.464, "holes": -0.492}, "dielectric-dependent hybrid": {"electrons": 0.505, "holes": -0.408}, "that hybrid with spin–orbit coupling": {"electrons": 0.178, "holes": -0.397}}, "calculated_alignment": "staggered (type II)", "layers": [{"material": "Ba₀.₅Sr₀.₅TiO₃", "is_an_ordered_model_of_an_alloy": true, "strains_along_the_cell_vectors_in_the_plane_percent": [2.18, 2.18], "principal_strains_in_the_plane_percent": [2.18, 2.18], "strain_along_the_growth_percent": -1.38, "mean_bonds_A": {"Ti–O": 1.995}, "mean_B_O_B_angles_degrees": {"in the plane": 178.2, "across the plane": 179.9}, "electronic_permittivity_r2scan": 5.89, "share_of_exact_exchange": 0.17, "orbitals_of_the_edges_r2scan": {"valence": {"O 2p": 0.999}, "conduction": {"Ti 3d": 0.999}}, "gap_eV": {"r²SCAN": 2.082, "HSE06": 3.149, "dielectric-dependent hybrid": 3.168, "that hybrid with spin–orbit coupling": 3.161}, "structure_before_relaxing_A": {"symbols": ["O", "O", "O", "O", "O", "O", "O", "O", "O", "O", "O", "O", "Ti", "Ti", "Ti", "Ti", "Ba", "Sr", "Ba", "Sr"], "cell": [[5.708, 0.0, 0.0], [0.0, 5.708, 0.0], [0.0, 0.0, 7.798252]], "positions": [[1.2843, 1.5697, -0.194951], [4.1383, 1.2843, 0.194951], [1.5697, 4.4237, -0.194951], [4.4237, 4.1383, 0.194951], [0.285407, 0.0, 1.949563], [2.568593, 2.854, 1.949563], [1.2843, 1.5697, 4.094077], [4.1383, 1.2843, 3.704175], [1.5697, 4.4237, 4.094077], [4.4237, 4.1383, 3.704175], [-0.285407, 0.0, 5.848689], [3.139407, 2.854, 5.848689], [0.0, 0.0, 0.0], [2.854, 2.854, 0.0], [0.0, 0.0, 3.899126], [2.854, 2.854, 3.899126], [2.854, 0.0, 1.949563], [0.0, 2.854, 1.949563], [2.854, 0.0, 5.848689], [0.0, 2.854, 5.848689]]}, "structure_after_relaxing_A": {"symbols": ["O", "O", "O", "O", "O", "O", "O", "O", "O", "O", "O", "O", "Ti", "Ti", "Ti", "Ti", "Ba", "Sr", "Ba", "Sr"], "cell": [[5.708, 0.0, 0.0], [0.0, 5.708, 0.0], [0.0, 0.0, 7.790608]], "positions": [[1.404314, 1.449688, 7.789286], [4.304088, 1.450051, 0.001741], [1.403912, 4.257949, 7.788867], [4.303686, 4.258312, 0.001321], [0.002146, 3.8e-05, 1.947652], [2.851418, 2.854256, 1.947652], [1.404314, 1.449688, 3.896625], [4.304088, 1.450051, 3.893563], [1.403912, 4.257949, 3.897045], [4.303686, 4.258312, 3.893983], [5.705854, -3.8e-05, 5.842956], [2.856582, 2.853744, 5.842956], [0.0, 0.0, 0.0], [2.854, 2.854, 0.0], [0.0, 0.0, 3.895304], [2.854, 2.854, 3.895304], [2.854005, -8e-06, 1.947652], [0.000681, 2.854436, 1.947652], [2.853995, 8e-06, 5.842956], [-0.000681, 2.853564, 5.842956]]}}, {"material": "PbZr₀.₂₅Hf₀.₇₅O₃", "is_an_ordered_model_of_an_alloy": true, "strains_along_the_cell_vectors_in_the_plane_percent": [-1.96, -1.96], "principal_strains_in_the_plane_percent": [-1.96, -1.96], "strain_along_the_growth_percent": 2.03, "mean_bonds_A": {"Zr–O": 2.092, "Hf–O": 2.079}, "mean_B_O_B_angles_degrees": {"in the plane": 155.7, "across the plane": 165.5}, "electronic_permittivity_r2scan": 5.84, "share_of_exact_exchange": 0.171, "orbitals_of_the_edges_r2scan": {"valence": {"O 2p": 0.758, "Pb 6s": 0.234}, "conduction": {"O 2s": 0.143, "O 2p": 0.035, "Zr 4d": 0.012, "Hf 5s": 0.007, "Hf 5d": 0.034, "Pb 6p": 0.764}}, "gap_eV": {"r²SCAN": 2.573, "HSE06": 3.121, "dielectric-dependent hybrid": 3.265, "that hybrid with spin–orbit coupling": 2.941}, "structure_before_relaxing_A": {"symbols": ["O", "O", "O", "O", "O", "O", "O", "O", "O", "O", "O", "O", "Zr", "Hf", "Hf", "Hf", "Pb", "Pb", "Pb", "Pb"], "cell": [[5.708, 0.0, 0.0], [0.0, 5.708, 0.0], [0.0, 0.0, 8.331267]], "positions": [[1.2843, 1.5697, -0.208296], [4.1383, 1.2843, 0.208296], [1.5697, 4.4237, -0.208296], [4.4237, 4.1383, 0.208296], [0.285381, 0.0, 2.082817], [2.568619, 2.854, 2.082817], [1.5697, 1.2843, 4.373929], [4.4237, 1.5697, 3.957338], [1.2843, 4.1383, 4.373929], [4.1383, 4.4237, 3.957338], [-0.285381, 0.0, 6.24845], [3.139381, 2.854, 6.24845], [0.0, 0.0, 0.0], [2.854, 2.854, 0.0], [0.0, 0.0, 4.165634], [2.854, 2.854, 4.165634], [2.854, 0.0, 2.082817], [0.0, 2.854, 2.082817], [2.854, 0.0, 6.24845], [0.0, 2.854, 6.24845]]}, "structure_after_relaxing_A": {"symbols": ["O", "O", "O", "O", "O", "O", "O", "O", "O", "O", "O", "O", "Zr", "Hf", "Hf", "Hf", "Pb", "Pb", "Pb", "Pb"], "cell": [[5.708, 0.0, 0.0], [0.0, 5.708, 0.0], [-0.036024, -0.0432, 8.400439]], "positions": [[1.086045, 1.699168, 8.396325], [3.983406, 1.139503, 0.202019], [1.68857, 4.525297, 8.19842], [4.585931, 3.965632, 0.004114], [0.181752, -0.202551, 2.109916], [2.657602, 3.027857, 2.099787], [1.696964, 1.118174, 4.201752], [4.532389, 1.675755, 3.995449], [1.139588, 3.989045, 4.40499], [3.975012, 4.546626, 4.198687], [5.490225, 0.159351, 6.290523], [3.014375, 2.636943, 6.300653], [-0.0, 0.0, -0.0], [2.854, 2.854, -0.0], [-0.018012, -0.0216, 4.20022], [2.835988, 2.8324, 4.20022], [2.790932, -0.066117, 2.138997], [0.046879, 2.900733, 2.073295], [2.881044, 0.022917, 6.261442], [-0.082902, 2.764067, 6.327145]]}}], "superlattice": {"thicknesses_A": {"Ba₀.₅Sr₀.₅TiO₃": 21.4, "PbZr₀.₂₅Hf₀.₇₅O₃": 27.3}, "atoms_held": [1, 3, 6, 8, 11, 14, 17, 20, 23, 26, 29, 31, 34, 36, 39, 42, 45, 48, 51, 53, 56, 59, 63, 66, 70, 73, 76, 79, 82, 85, 89, 92, 95, 98, 102, 105, 108, 111, 115, 118], "structure_before_relaxing_A": {"symbols": ["O", "O", "O", "O", "O", "O", "O", "O", "O", "O", "O", "O", "O", "O", "O", "O", "O", "O", "O", "O", "O", "O", "O", "O", "O", "O", "O", "O", "O", "O", "O", "O", "O", "Ti", "Ti", "Ti", "Ti", "Ti", "Ti", "Ti", "Ti", "Ti", "Ti", "Ti", "Ba", "Ba", "Ba", "Sr", "Sr", "Sr", "Ba", "Ba", "Sr", "Sr", "Sr", "O", "O", "O", "O", "O", "O", "O", "O", "O", "O", "O", "O", "O", "O", "O", "O", "O", "O", "O", "O", "O", "O", "O", "O", "O", "O", "O", "O", "O", "O", "O", "O", "O", "O", "O", "O", "O", "O", "O", "Zr", "Zr", "Zr", "Hf", "Hf", "Hf", "Hf", "Hf", "Hf", "Hf", "Hf", "Hf", "Hf", "Pb", "Pb", "Pb", "Pb", "Pb", "Pb", "Pb", "Pb", "Pb", "Pb", "Pb", "Pb", "Pb"], "cell": [[5.708, 0.0, 0.0], [0.0, 5.708, 0.0], [-0.117078, -0.1404, 48.725599]], "positions": [[1.287236, 1.309288, 48.724277], [1.404314, 1.449688, 7.789286], [1.404314, 1.449688, 15.579894], [4.304088, 1.450051, 7.792349], [4.304088, 1.450051, 15.582957], [1.286834, 4.117549, 48.723858], [1.403912, 4.257949, 7.788867], [1.403912, 4.257949, 15.579475], [4.303686, 4.258312, 7.791929], [4.303686, 4.258312, 15.582537], [0.002146, 3.8e-05, 1.947652], [0.002146, 3.8e-05, 9.73826], [0.002146, 3.8e-05, 17.528868], [2.851418, 2.854256, 1.947652], [2.851418, 2.854256, 9.73826], [2.851418, 2.854256, 17.528868], [1.404314, 1.449688, 3.896625], [1.404314, 1.449688, 11.687233], [1.404314, 1.449688, 19.477841], [4.304088, 1.450051, 3.893563], [4.304088, 1.450051, 11.684171], [4.304088, 1.450051, 19.474779], [1.403912, 4.257949, 3.897045], [1.403912, 4.257949, 11.687653], [1.403912, 4.257949, 19.478261], [4.303686, 4.258312, 3.893983], [4.303686, 4.258312, 11.684591], [4.303686, 4.258312, 19.475199], [-0.002146, -3.8e-05, 5.842956], [-0.002146, -3.8e-05, 13.633564], [2.856582, 2.853744, 5.842956], [2.856582, 2.853744, 13.633564], [2.856582, 2.853744, 21.424172], [0.0, 0.0, 0.0], [0.0, 0.0, 7.790608], [0.0, 0.0, 15.581216], [2.854, 2.854, 7.790608], [2.854, 2.854, 15.581216], [0.0, 0.0, 3.895304], [0.0, 0.0, 11.685912], [0.0, 0.0, 19.47652], [2.854, 2.854, 3.895304], [2.854, 2.854, 11.685912], [2.854, 2.854, 19.47652], [2.854005, -8e-06, 1.947652], [2.854005, -8e-06, 9.73826], [2.854005, -8e-06, 17.528868], [0.000681, 2.854436, 1.947652], [0.000681, 2.854436, 9.73826], [0.000681, 2.854436, 17.528868], [2.853995, 8e-06, 5.842956], [2.853995, 8e-06, 13.633564], [-0.000681, 2.853564, 5.842956], [-0.000681, 2.853564, 13.633564], [-0.000681, 2.853564, 21.424172], [1.113063, 1.731568, 23.520168], [1.077039, 1.688368, 31.920607], [1.041015, 1.645168, 40.321046], [3.9744, 1.128703, 23.726301], [3.938376, 1.085503, 32.12674], [3.902352, 1.042303, 40.527179], [3.983406, 1.139503, 0.202019], [1.715588, 4.557697, 23.322263], [1.679564, 4.514497, 31.722702], [1.64354, 4.471297, 40.123141], [4.576925, 3.954832, 23.528396], [4.540901, 3.911632, 31.928835], [4.504877, 3.868432, 40.329274], [4.585931, 3.965632, 0.004114], [0.172746, 5.494649, 25.634198], [0.136722, 5.451449, 34.034637], [0.100698, 5.408249, 42.435076], [2.648596, 3.017057, 25.624069], [2.612572, 2.973857, 34.024508], [2.576548, 2.930657, 42.424947], [1.687958, 1.107374, 27.726034], [1.651934, 1.064174, 36.126473], [1.61591, 1.020974, 44.526912], [4.523383, 1.664955, 27.519731], [4.487359, 1.621755, 35.92017], [4.451335, 1.578555, 44.320609], [1.130582, 3.978245, 27.929272], [1.094558, 3.935045, 36.329711], [1.058534, 3.891845, 44.73015], [3.966006, 4.535826, 27.722969], [3.929982, 4.492626, 36.123408], [3.893958, 4.449426, 44.523847], [5.517243, 0.191751, 21.414366], [5.481219, 0.148551, 29.814805], [5.445195, 0.105351, 38.215244], [5.409171, 0.062151, 46.615683], [3.005369, 2.626143, 29.824935], [2.969345, 2.582943, 38.225374], [2.933321, 2.539743, 46.625813], [-0.009006, -0.0108, 23.524282], [-0.04503, -0.054, 31.924721], [-0.081054, -0.0972, 40.32516], [2.844994, 2.8432, 23.524282], [2.80897, 2.8, 31.924721], [2.772946, 2.7568, 40.32516], [2.854, 2.854, -0.0], [-0.027018, -0.0324, 27.724502], [-0.063042, -0.0756, 36.124941], [-0.099066, -0.1188, 44.52538], [2.826982, 2.8216, 27.724502], [2.790958, 2.7784, 36.124941], [2.754934, 2.7352, 44.52538], [2.781926, 5.631083, 25.663279], [2.745902, 5.587883, 34.063718], [2.709878, 5.544683, 42.464157], [0.037873, 2.889933, 25.597577], [0.001849, 2.846733, 33.998016], [-0.034175, 2.803533, 42.398455], [2.908062, 0.055317, 21.385285], [2.872038, 0.012117, 29.785724], [2.836014, -0.031083, 38.186163], [2.79999, -0.074283, 46.586602], [5.616092, 2.753267, 29.851427], [5.580068, 2.710067, 38.251866], [5.544044, 2.666867, 46.652305]]}, "structure_after_relaxing_A": {"symbols": ["O", "O", "O", "O", "O", "O", "O", "O", "O", "O", "O", "O", "O", "O", "O", "O", "O", "O", "O", "O", "O", "O", "O", "O", "O", "O", "O", "O", "O", "O", "O", "O", "O", "Ti", "Ti", "Ti", "Ti", "Ti", "Ti", "Ti", "Ti", "Ti", "Ti", "Ti", "Ba", "Ba", "Ba", "Sr", "Sr", "Sr", "Ba", "Ba", "Sr", "Sr", "Sr", "O", "O", "O", "O", "O", "O", "O", "O", "O", "O", "O", "O", "O", "O", "O", "O", "O", "O", "O", "O", "O", "O", "O", "O", "O", "O", "O", "O", "O", "O", "O", "O", "O", "O", "O", "O", "O", "O", "O", "Zr", "Zr", "Zr", "Hf", "Hf", "Hf", "Hf", "Hf", "Hf", "Hf", "Hf", "Hf", "Hf", "Pb", "Pb", "Pb", "Pb", "Pb", "Pb", "Pb", "Pb", "Pb", "Pb", "Pb", "Pb", "Pb"], "cell": [[5.708, 0.0, 0.0], [0.0, 5.708, 0.0], [-0.117078, -0.1404, 48.725599]], "positions": [[1.260318, 1.22693, 48.66635], [1.404314, 1.449688, 7.789286], [1.42924, 1.501641, 15.586759], [4.304088, 1.450051, 7.792349], [4.27424, 1.511303, 15.607301], [1.246094, 4.124675, 48.576216], [1.403912, 4.257949, 7.788867], [1.378775, 4.309859, 15.576574], [4.303686, 4.258312, 7.791929], [4.326535, 4.303805, 15.58794], [0.04184, -0.078254, 1.928277], [0.002146, 3.8e-05, 9.73826], [-0.007593, 0.010934, 17.537685], [2.795247, 2.831116, 1.973838], [2.851418, 2.854256, 9.73826], [2.785912, 2.897266, 17.543347], [1.377019, 1.394723, 3.904759], [1.404314, 1.449688, 11.687233], [1.362249, 1.41407, 19.476993], [4.332899, 1.394164, 3.866031], [4.304088, 1.450051, 11.684171], [4.272559, 1.499081, 19.424035], [1.427655, 4.20141, 3.922288], [1.403912, 4.257949, 11.687653], [1.330856, 4.277548, 19.540248], [4.270832, 4.198302, 3.884594], [4.303686, 4.258312, 11.684591], [4.237829, 4.247559, 19.515056], [-0.010672, -0.036831, 5.841992], [-0.002146, -3.8e-05, 13.633564], [2.866021, 2.824755, 5.853868], [2.856582, 2.853744, 13.633564], [2.850046, 2.719003, 21.435922], [0.004523, 0.077036, -0.0492], [-0.0, 0.0, 7.790608], [0.011156, -0.146345, 15.592199], [2.854, 2.854, 7.790608], [2.863759, 2.730242, 15.593776], [0.005581, 0.148652, 3.883731], [0.0, -0.0, 11.685912], [0.151446, 0.003887, 19.494704], [2.847793, 2.986041, 3.900794], [2.854, 2.854, 11.685912], [3.01173, 2.853537, 19.494137], [2.857433, 0.027337, 1.935547], [2.854005, -8e-06, 9.73826], [2.892297, -0.030029, 17.549885], [0.011652, 2.959106, 1.972423], [0.000681, 2.854436, 9.73826], [0.073399, 2.787079, 17.518629], [2.855776, 0.028756, 5.855124], [2.853995, 8e-06, 13.633564], [-0.004255, 2.91456, 5.872277], [-0.000681, 2.853564, 13.633564], [0.102061, 2.868713, 21.36521], [1.093546, 1.755528, 23.52592], [1.077039, 1.688368, 31.920607], [1.03924, 1.646184, 40.316939], [3.953441, 1.104468, 23.63237], [3.938376, 1.085503, 32.12674], [3.898383, 1.040654, 40.518073], [4.316239, 1.353208, 0.022137], [1.729224, 4.570237, 23.339777], [1.679564, 4.514497, 31.722702], [1.637034, 4.468562, 40.120965], [4.601096, 3.936085, 23.472924], [4.540901, 3.911632, 31.928835], [4.501924, 3.871987, 40.330354], [4.353923, 4.26117, -0.01748], [0.148208, 5.492813, 25.630382], [0.136722, 5.451449, 34.034637], [0.086236, 5.397945, 42.445746], [2.667295, 3.024287, 25.620189], [2.612572, 2.973857, 34.024508], [2.56744, 2.914739, 42.413007], [1.690854, 1.107527, 27.710112], [1.651934, 1.064174, 36.126473], [1.642768, 0.983529, 44.530227], [4.526494, 1.66912, 27.525272], [4.487359, 1.621755, 35.92017], [4.430624, 1.550359, 44.347754], [1.134384, 3.983237, 27.923017], [1.094558, 3.935045, 36.329711], [1.019243, 3.849442, 44.685094], [3.959809, 4.545211, 27.7248], [3.929982, 4.492626, 36.123408], [3.87897, 4.455325, 44.519739], [5.541618, 0.089913, 21.421811], [5.488698, 0.147868, 29.813486], [5.445195, 0.105351, 38.215244], [5.454369, -0.183083, 46.648506], [3.000183, 2.630956, 29.823193], [2.969345, 2.582943, 38.225374], [2.830659, 2.558127, 46.574193], [0.018247, -0.003797, 23.52397], [-0.04503, -0.054, 31.924721], [-0.079824, -0.091715, 40.328785], [2.861705, 2.853307, 23.519793], [2.80897, 2.8, 31.924721], [2.772866, 2.758407, 40.316402], [2.874211, 2.880053, -0.097666], [-0.027679, -0.0298, 27.724786], [-0.063042, -0.0756, 36.124941], [-0.090701, -0.093575, 44.543739], [2.831076, 2.821791, 27.72424], [2.790958, 2.7784, 36.124941], [2.759759, 2.742056, 44.498839], [2.792674, 5.629601, 25.671441], [2.745902, 5.587883, 34.063718], [2.727416, 5.560451, 42.464206], [0.05077, 2.898711, 25.563955], [0.001849, 2.846733, 33.998016], [-0.027597, 2.833423, 42.403885], [3.022256, 0.077348, 21.429733], [2.868241, 0.009188, 29.785543], [2.836014, -0.031083, 38.186163], [2.848086, -0.002752, 46.576233], [5.619356, 2.755444, 29.848432], [5.580068, 2.710067, 38.251866], [5.649168, 2.980747, 46.722587]]}}, "run_times": ["r²SCAN relaxation of a strained layer in the DFT code, 4 runs (20 atoms): 32 to 141 s each on 16 vCPUs (Intel Xeon).", "r²SCAN bands and permittivity of a strained layer in the DFT code, 2 runs (20 atoms): 69 to 371 s each on 16 vCPUs (AMD EPYC, Intel Xeon).", "r²SCAN, HSE06, dielectric-dependent hybrid and spin–orbit levels of a strained layer in the DFT code, 2 runs (20 atoms): 181 to 312 s each on 16 vCPUs (Intel Xeon).", "r²SCAN relaxation of the superlattice (120 atoms): 337 s on 16 vCPUs (AMD EPYC)."]}